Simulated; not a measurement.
{"material": "A free film of rock salt (Fm-3m) MgO with (100) faces, 8 layers of cations thick, in a 2×2 cell, at its crystal's own lattice, with 1 × (3 O replaced by 2 N) on each face of the cell", "series": ["A free film of rock salt (Fm-3m) MgO with (100) faces, 8 layers of cations thick, in a 2×2 cell, at its crystal's own lattice, with both faces ended alike. What changes is the ending."], "method": "Plane-wave PAW DFT in VASP 6.6.1, with static nuclei and a 600 eV cutoff, on a neutral periodic film of Mg32O26N4 with 14 Å of vacuum and a dipole correction. It was cut from the crystal's r²SCAN+rVV10 structure (indexed on a cell of 4.187, 4.187 and 4.187 Å at 90.0°, 90.0° and 90.0°), with a face of 5.921 × 5.921 Å at 90.0°. Energies are on a 2×2 k-mesh that is shifted off Γ. Levels are on a 3×3 one with Γ, which can miss a band's edge, and so are HSE06's energies, as differences from r²SCAN+rVV10's. One-shot HSE06 is HSE06's energy and levels on r²SCAN+rVV10's orbitals, without self-consistency. There is no vibrational energy, substrate or electrode. The learned potential PET-MAD, with an electrostatic term of ours, relaxed 489 arrangements of a face on 1 cut of the crystal, with the inside held, and then 12 whole films. With its steps, r²SCAN+rVV10 relaxed 1 structure. No larger cell was searched, and no other phase unless the film fell into it. Its cations were cut only as they can be in the face's smallest cell. Every atom was free, with no symmetry. The other functionals' values are single points on that structure and on its crystal's. By our own marks, a film keeps its phase if at most a twentieth of its middle layers' bonds break, as few are new, and as vectors they lie within 0.35 Å of the crystal's on average. A bond that moves by over 1.2 Å counts as broken.", "known_errors": ["We have no measured energy for this sort of ending.", "The crystals' ionisation energies in HSE06, one-shot or self-consistent, against 9 from photoemission on oxides and GaN: 7% off on average (our mark is 10%), and 3 are too large in size; the changes between them are 71% off (mark 50%), and 24 of 27 go the right way. This missed our marks.", "A search with twice the effort, from another seed, found a lower form, by over 0.02 J/m², in 3 of 34 films with an ending or moved ions that keep their phase. The largest gain was 0.09 J/m², or 8% of their mean surface energy.", "The records give the forms so found, but a film with no such start may have missed as much.", "In PBEsol, Quantum ESPRESSO's energies for each area differ from VASP's by 1.1% on average, in 82 of our bare films.", "On average over the 12 of our bare MgO films that had both, one-shot HSE06 differs from self-consistent HSE06 by 0.3% in the energy for each area, +0.18 eV (+3.1%) in the ionisation energy and +0.05 eV (+1.3%) in the gap."], "thickness_at_the_crystal's_density_nm": 1.67, "r²SCAN+rVV10_phase": "Of the 144 bonds that its middle has as cut, it has broken 0, and it has made 0 new. As vectors they lie 0.05 Å from the crystal's. The coordination there is 6.0. So it keeps its phase.", "energies": {"about": "The film's energy over that of its crystal and the gases, for the area of its two faces, so it's their mean. The cell takes up 4 NH3 and gives off 6 H2O, as free molecules at 0 K.", "surface_energy_J_per_m2": {"r²SCAN+rVV10": 5.502, "r²SCAN": 5.28, "PBEsol": 4.86, "LDA": 5.252, "one-shot HSE06": 4.964, "spread_as_percent_of_the_main_value": 12}, "the_compound's_usual_phase": "rock salt (Fm-3m)", "the_film's_energy_over_that_phase's_crystal_and_the_gases_meV_per_cation": {"r²SCAN+rVV10": 752.5, "r²SCAN": 722.2, "PBEsol": 664.7, "LDA": 718.3, "one-shot HSE06": 678.9}, "coverage": "2.85 × (3 O replaced by 2 N) per nm²", "energy_of_the_change_from_the_bare_film_eV": {"for": "each (3 O replaced by 2 N)", "r²SCAN+rVV10": 9.23, "r²SCAN": 9.154, "PBEsol": 8.446, "LDA": 8.881, "one-shot HSE06": 8.718, "methods_agree_on_the_sign": "yes"}}, "r²SCAN+rVV10_stress": {"about": "The film's stress beyond its crystal's, as the mean of its two faces. It's positive where a face would shrink, and x is along the cell's first axis.", "surface_stress_N_per_m": {"xx": 0.46, "yy": 0.46, "xy": 0.0}}, "levels_eV": {"the_top's_vacuum_over_the_bottom's": {"r²SCAN+rVV10": 0.01, "r²SCAN": 0.01, "PBEsol": 0.0, "LDA": 0.0}, "about_the_edges": "Against the vacuum beside each face. The film's own edges are its last filled and first empty levels, wherever in the film they lie. The crystal's edges are those of the bulk, placed by the mean potential at the middle layers' cations, so they leave out surface states and confinement.", "the_film's_own_edges": {"r²SCAN+rVV10": {"top": {"ionisation_energy": 5.16, "electron_affinity": 3.96}, "bottom": {"ionisation_energy": 5.15, "electron_affinity": 3.95}, "gap": 1.2}, "one-shot HSE06": {"top": {"ionisation_energy": 5.76, "electron_affinity": 3.96}, "bottom": {"ionisation_energy": 5.75, "electron_affinity": 3.96}, "gap": 1.79}}, "the_crystal's_edges": {"r²SCAN+rVV10": {"top": {"ionisation_energy": 6.62, "electron_affinity": 0.87}, "bottom": {"ionisation_energy": 6.61, "electron_affinity": 0.86}, "gap": 5.75}, "one-shot HSE06": {"top": {"ionisation_energy": 7.4, "electron_affinity": 0.8}, "bottom": {"ionisation_energy": 7.39, "electron_affinity": 0.79}, "gap": 6.6}}, "change_in_the_crystal's_ionisation_energy_from_the_bare_film_as_the_faces'_mean": {"r²SCAN+rVV10": 1.15, "one-shot HSE06": 1.15, "methods_agree_on_the_sign": "yes"}}, "r²SCAN+rVV10_structure": {"about": "Coordinations are Hoppe's effective ones, with their weighted bond lengths. An anion's charge is Bader's, with its hydrogens'. A face's anions are those down to 1.2 Å under its outer layer of cations.", "space_group_within_0.05_A": "C2/m", "its_cut_leaves_two_like_faces": true, "the_crystal": {"coordination": 6.0, "bond_A": 2.093, "bader_charge_e": 1.67, "anions": ["4 O on 6 cations at 2.09 Å, -1.67 e"]}, "layers_of_cations_from_the_top": {"coordination": [3.8, 5.7, 6.0, 6.0, 6.0, 6.0, 5.7, 3.8], "bond_A": [2.058, 2.098, 2.097, 2.093, 2.093, 2.097, 2.098, 2.058], "bader_charge_e": [1.61, 1.66, 1.67, 1.67, 1.67, 1.67, 1.66, 1.61]}, "spacings_between_them_A": [2.175, 2.104, 2.097, 2.093, 2.097, 2.104, 2.175], "their_changes_from_the_crystal's_percent": [3.9, 0.5, 0.2, 0.0, 0.2, 0.5, 3.9], "each_face's_anions_and_any_foreign_ones_inside": {"top": ["2 N on 5 cations at 2.12 Å, -2.33 e", "1 O on 5 cations at 1.96 Å, -1.67 e"], "bottom": ["2 N on 5 cations at 2.12 Å, -2.33 e", "1 O on 5 cations at 1.96 Å, -1.67 e"]}, "cell_A": [[5.921, 0.0, 0.0], [0.0, 5.921, 0.0], [0.0, 0.0, 29.0]], "fractional_positions": {"N": "0.2488 0.2473 0.7590; 0.7488 0.7473 0.7590; 0.4987 0.9971 0.2410; 0.9987 0.4971 0.2410", "Mg": "0.4793 0.9779 0.7560; 0.0182 0.5168 0.7560; 0.0182 0.9778 0.7559; 0.4793 0.5168 0.7559; 0.7488 0.7477 0.6841; 0.2488 0.2476 0.6841; 0.2487 0.7476 0.6803; 0.7488 0.2476 0.6752; 0.4981 0.4985 0.6084; 0.9995 0.9972 0.6084; 0.4980 0.9971 0.6084; 0.9995 0.4986 0.6084; 0.2489 0.2481 0.5363; 0.7486 0.7478 0.5363; 0.2489 0.7478 0.5359; 0.7487 0.2481 0.5358; 0.9989 0.9978 0.4642; 0.4986 0.4980 0.4641; 0.4986 0.9978 0.4637; 0.9989 0.4980 0.4637; 0.2495 0.2485 0.3916; 0.7480 0.7470 0.3916; 0.7481 0.2484 0.3916; 0.2495 0.7470 0.3916; 0.9987 0.9975 0.3248; 0.4987 0.4974 0.3197; 0.9987 0.4975 0.3158; 0.4988 0.9975 0.3158; 0.7293 0.2666 0.2441; 0.2682 0.7277 0.2441; 0.2682 0.2666 0.2440; 0.7293 0.7277 0.2440", "O": "0.2488 0.7474 0.7503; 0.9941 0.0023 0.6811; 0.5035 0.0024 0.6811; 0.9940 0.4928 0.6811; 0.5035 0.4929 0.6811; 0.2488 0.7479 0.6090; 0.7488 0.7479 0.6086; 0.2487 0.2478 0.6086; 0.7488 0.2478 0.6069; 0.4983 0.4984 0.5362; 0.9993 0.9974 0.5361; 0.4982 0.9974 0.5361; 0.9993 0.4985 0.5361; 0.2493 0.2484 0.4639; 0.7482 0.7473 0.4639; 0.7483 0.2484 0.4639; 0.2493 0.7473 0.4638; 0.9988 0.9977 0.3932; 0.4988 0.9977 0.3914; 0.9987 0.4977 0.3914; 0.4988 0.4977 0.3911; 0.7534 0.2428 0.3189; 0.2440 0.2427 0.3189; 0.2440 0.7521 0.3189; 0.7535 0.7522 0.3189; 0.4987 0.4972 0.2497"}}, "run_times": ["a crystal's r²SCAN+rVV10 relaxation in VASP, with steps from PET-MAD (2 atoms): 89 s on 8 vCPUs (AMD EPYC).", "a search of the faces with the learned potential PET-MAD, 5 runs (16 to 62 atoms): 85 to 220 s each on 16 vCPUs (AMD EPYC).", "a film's r²SCAN+rVV10 relaxation in VASP, with steps from PET-MAD, 2 runs (16 to 62 atoms): 178 to 697 s each on 16 vCPUs (AMD EPYC).", "relaxations with the learned potential PET-MAD (62 atoms): 55 s on 8 vCPUs (AMD EPYC).", "a film's single points in VASP, in r²SCAN+rVV10, r²SCAN, PBEsol and the LDA, with Bader's charges by critic2, 2 runs (16 to 62 atoms): 164 to 853 s each on 16 vCPUs (AMD EPYC, Intel Xeon).", "a film's one-shot HSE06 single point in VASP, after one in r²SCAN+rVV10, 2 runs (16 to 62 atoms): 203 to 715 s each on 16 vCPUs (AMD EPYC).", "a crystal's single points in VASP, in r²SCAN+rVV10, r²SCAN, PBEsol and the LDA, with Bader's charges by critic2, 3 runs (2 to 8 atoms): 55 to 168 s each on 8 vCPUs (AMD EPYC).", "a crystal's one-shot HSE06 single point in VASP, after one in r²SCAN+rVV10, 3 runs (2 to 8 atoms): 62 to 173 s each on 8 vCPUs (AMD EPYC).", "a molecule's r²SCAN+rVV10 relaxation in VASP, and its single points in the other functionals, 2 runs (3 to 4 atoms): 344 to 457 s each on 16 vCPUs (AMD EPYC, Intel Xeon)."]}